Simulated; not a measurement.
{"formula": "HfCoNiSi2", "space_group": "I-4m2", "property": "relaxed structure and formation energy", "method": {"name": "r²SCAN", "program": "dft", "known_error": "On magnetic metals in our tests, it missed measured formation enthalpies by 0.08 eV per atom and volumes by 2% on average. Its competing phases and elements may have used any of our builds. Put on one zero, their energies agreed within 0.13 meV per atom in nine of ten, but about one magnetic run in fifty ended in another state."}, "notes": ["A learned potential took the relaxation's first steps, and DFT finished it. No distortion of lower symmetry was looked for, except any that an order of spins or orbitals brings, so the crystal may be unstable against one.", "The values with spin–orbit coupling rest on a further run, with no atom moved and the spins started along c. All the others leave it out.", "The hull is built from a list of measured and predicted phases of these elements, in the same method. Most of those were relaxed by a learned potential and then loosely by DFT, which in a few left the potential's cell as it was.", "In our tests the cohesive energies of 22 transition metals missed by 0.4 eV per atom on average, and a compound carries its elements' errors in proportion.", "The states at the Fermi level are averaged over about 0.1 eV.", "Our list of phases has no other structure of this formula, so none was compared.", "r²SCAN puts the magnetic metals Cr, Fe and Co too low in energy beside many of their compounds, so one that has been made can seem unstable, most of all where that element is among its competing phases. In our tests, the formation energies of CoSb, Co₂P, Zr₂Co, HfCo₂, FeGe, FeSi and Cr₃Si lay about 0.1 to 0.2 eV per atom above measured ones, but those of Pt's alloys with Cr or Fe (CrPt₃, FePt, FePt₃ and Fe₃Pt) lay about as far below.", "r²SCAN can give a metal moments that are too large, or that the real one lacks, and can choose the wrong order."], "values": {"formation_energy_eV_per_atom": -0.73, "energy_above_hull_meV_per_atom": 18, "cohesive_energy_eV_per_atom": 5.75, "band_gap_eV": 0.0, "states_at_fermi_level_per_eV_per_atom": 0.34, "unenhanced_sommerfeld_coefficient_mJ_per_K2_per_mol_of_atoms": 0.79, "density_g_per_cm3": 8.78, "volume_Å3_per_atom": 13.33, "magnetic_order": "antiferromagnetic", "kind_of_order_is_decided_in_this_method": true, "net_moment_μB_per_formula_unit": 0.0, "formation_energy_with_spin_orbit_eV_per_atom": -0.728, "band_gap_with_spin_orbit_eV": 0.0, "states_at_fermi_level_with_spin_orbit_per_eV_per_atom": 0.34, "dimensions_of_bonding": 3, "is_polar": false, "nearest_neighbours_Å": {"Co–Si": 2.24, "Ni–Si": 2.24, "Hf–Si": 2.88}, "neighbours": {"Hf": "8 Si at 2.88 Å, 4 Co at 3.03 Å, 4 Ni at 3.03 Å and 4 Hf at 3.73 Å [2 more Si at 3.62 Å]", "Co": "4 Si at 2.24 Å, 4 Ni at 2.64 Å and 4 Hf at 3.03 Å [distorted cuboctahedron]", "Ni": "4 Si at 2.24 Å, 4 Co at 2.64 Å and 4 Hf at 3.03 Å [distorted cuboctahedron]", "Si": "2 Co at 2.24 Å, 2 Ni at 2.24 Å, 1 Si at 2.31 Å and 4 Hf at 2.88 Å"}, "shortest_distances_of_other_pairs_Å": {"Co–Co": 3.73, "Ni–Ni": 3.73}, "lowest_mixture_of_other_formulas": [{"formula": "Hf3Ni4Si4", "space_group": "Immm", "share_of_atoms": 0.55, "formation_energy_eV_per_atom": -0.873, "structure_is_by_analogy": true}, {"formula": "HfCo2Si2", "space_group": "I4/mmm", "share_of_atoms": 0.25, "formation_energy_eV_per_atom": -0.689, "structure_is_from": "the Materials Project"}, {"formula": "CoSi", "space_group": "P2_13", "share_of_atoms": 0.2, "formation_energy_eV_per_atom": -0.479, "structure_is_from": "the Materials Project"}], "energy_above_that_mixture_meV_per_atom": 18}, "structure": {"cell": {"a": 3.734, "c": 9.559}, "sites": [["Hf", "2a", 0, 0, 0], ["Co", "2c", 0, 0.5, 0.25], ["Ni", "2d", 0, 0.5, 0.75], ["Si", "4e", 0, 0, 0.379]], "relaxed_in": "r²SCAN", "before_relaxation": {"source": "a calculated one from the Alexandria database", "space_group": "I-4m2", "cell": {"a": 3.736, "c": 9.696}, "sites": [["Hf", "2a", 0, 0, 0], ["Co", "2c", 0, 0.5, 0.25], ["Ni", "2d", 0, 0.5, 0.75], ["Si", "4e", 0, 0, 0.3808]]}}, "notes_on_the_results": {"notes": ["The formation energy is relative to hcp Hf, ferromagnetic fcc Co (lower in r²SCAN than its usual form), ferromagnetic fcc Ni and diamond Si."]}, "run_times": {"relaxation_and_ground_state": ["The learned potential PET-OMat, first guess at the structure, which DFT may not use (5 atoms): 7 s on 4 vCPUs (AMD EPYC).", "r²SCAN single point, 9 runs: from 9 s (5 atoms, 512 k-points, light settings) to 1.8 min (20 atoms, 128 k-points, spin-polarised, light settings) on 4 vCPUs (Intel Xeon), summing to 5.0 min.", "r²SCAN single point, 4 runs (spin-polarised): from 11 s (10 atoms, 288 k-points, light settings) to 1.8 min (20 atoms, 392 k-points) on 16 vCPUs, summing to 2.4 min.", "r²SCAN relaxation (5 atoms, 576 k-points, spin-polarised, 6 steps): 43 s on 4 vCPUs (Intel Xeon).", "r²SCAN relaxation, 3 runs (spin-polarised, 4 steps): from 11 s (10 atoms, 294 k-points) to 2.2 min (20 atoms, 392 k-points) on 16 vCPUs, summing to 3.1 min.", "r²SCAN single point with band energies (20 atoms, 392 k-points, bands at 100 k-points, spin-polarised): 46 s on 16 vCPUs (AMD EPYC).", "r²SCAN single point with density of states (20 atoms, 98 k-points, 784-point k-mesh for the density of states, spin-polarised): 28 s on 16 vCPUs (AMD EPYC).", "r²SCAN+SOC single point with density of states (20 atoms, 98 k-points, 784-point k-mesh for the density of states): 66 s on 16 vCPUs (AMD EPYC).", "Together these used 2.5 vCPU-hours."]}}